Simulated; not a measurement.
{"title": "Diffusion of Ag through TiAl₃, by Al vacancies", "series": ["Ag in intermetallic compounds, on a host atom's site", "Guests in TiAl₃, on the Al site"], "method": "Plane-wave PAW DFT in our DFT code, in a neutral periodic cell of the ideal crystal, of fixed size, at 0 K, with no zero-point energy or spin–orbit coupling. The learned potential PET-MAD-S 1.6 proposed starting structures, and gives none of the values. r²SCAN relaxed them with quicker settings: a 2×2×2 k-mesh, a smearing of 0.2 eV, coarser grids, larger cores for a host's late metals, and plane waves that fade out around 390 eV. r²SCAN's energies are single points at those structures, on a 6×6×5 mesh (interpolated from a coarser one) with that cutoff at 450 eV and a search for lower electronic and magnetic states, and are extrapolated from a smearing of 0.1 eV to none. PBEsol, RPBE and optB86b-vdW gave single points on the coarse mesh, with spin only where r²SCAN has moments and with those structures stretched to each one's own lattice, and take r²SCAN's correction for the mesh.", "search": "The potential found 19 forms and tried 67 paths between them. r²SCAN then made 15 relaxations, screened the saddles that could matter by single points, and made 4 climbing-image elastic bands, from bent starts. No saddle's vibrations were calculated. The search allows one vacancy, within 5.2 Å of the guest, and at most one host atom on a wrong site, so it leaves out clusters of vacancies. This is diffusion through the perfect lattice, while in a real film grain boundaries are often much faster.", "definitions": "The migration barrier is the highest saddle of the lowest path found on which the guest can travel without end, over the defect's lowest form. The pair has to travel as a whole, so the vacancy must also get round the guest, or leave it and come back. A binding energy is positive where the two attract. The activation energies are the highest saddle over the lone guest on its site, with and without the cost of making the vacancy, and hold at low temperature while few guests are paired. But where a vacancy costs less than the binding energy, most guests on these sites are paired in equilibrium, so the one with equilibrium vacancies counts from the pair, and equals the migration barrier. Clusters aren't allowed for. A guest that prefers another sort of site has to pay that difference too. A removed host atom goes to a reservoir at either of two limits. Each is where the host meets that pure element (hexagonal close-packed Ti; face-centred cubic Al) or, if that comes first, where the other element's vacancies cost nothing. Each method has its own limits, which are named as in r²SCAN. These are outer bounds, which ignore antisites, the host's other compounds and any that the guest would form. A relaxation volume is by how much the defect would swell the crystal at a fixed shape (which the bulk modulus also assumes), and directions are on the conventional cell's three axes.", "known_errors": "Against measurements, the main method's activation energies with equilibrium vacancies, taken at a pure element's chemical potential or midway between the two and not at these records' narrower limits, were 51% off on average (2.25 eV, and at worst 101% too high, for Mo in MoSi₂) for 10 cases in TiC, ZrC, NbC, NiAl, MoSi₂, TiSi₂, CoSi₂ and TiN, and 9 were too high. That misses our mark for the values. The other functionals erred alike. The cell's size and the search's limits explain a part. The rest, which wasn't tested, is probably that real samples are off stoichiometry, and diffuse by clusters of defects or along boundaries. So diffusion in a real film may be many decades faster. The barrier wasn't checked apart from the other terms. In tests, a final mesh 1.6 times as dense moved 9 barriers by 0.01 eV on average (0.4% of their size, and 0.03 eV at most), and 21 vacancies' formation energies by 0.03 eV on average (1.4% of their size, and 0.13 eV at most). Cells of twice the size moved 14 barriers by 0.09 eV on average (3.0% of their size, and 0.39 eV at most), and 12 vacancies' formation energies by 0.07 eV on average (2.3% of their size, and 0.29 eV at most). VASP in our DFT code's place moved 7 barriers by 0.01 eV on average (0.3% of their size, and 0.02 eV at most), and 4 vacancies' formation energies by 0.01 eV on average (0.3% of their size, and 0.02 eV at most). The search can miss a lower path or form. Of 53 routes that a test searched again, twice as hard and with other potentials, 4 ended with a saddle or a resting form over 0.1 eV lower, and 2 with one that much higher, by up to 23% of the barrier. Binding energies are less sure in proportion. The denser mesh moved 7 of them by 0.03 eV on average (9% of their size, and 0.06 eV at most), and the larger cells moved 10 by 0.04 eV (10%, and 0.14 eV at most).", "doubts": ["Some of these results are doubtful; see the notes after them."], "host": {"name": "TiAl₃", "structure": "TiAl₃ type", "space_group": "I4/mmm (139)", "r²SCAN lattice constants, Å": [3.825, 3.825, 8.56], "r²SCAN bulk modulus, GPa": 115, "supercell": "108 sites, at least 11.48 Å from their images", "formation energy, eV per atom": {"r²SCAN": -0.43, "PBEsol": -0.4, "RPBE": -0.39, "optB86b-vdW": -0.4}, "r²SCAN mean Bader charges, e": {"Ti": 0.9, "Al": -0.3}, "r²SCAN chemical potentials, in eV from the pure elements'": {"Ti-rich": {"Ti": 0.0, "Al": -0.58}, "Al-rich": {"Ti": -1.74, "Al": 0.0}}}, "values": {"migration barrier, eV": {"r²SCAN": 1.24, "PBEsol": 1.18, "RPBE": 1.05, "optB86b-vdW": 1.12}, "vacancy's formation energy, eV": {"against pure Al": {"r²SCAN": 2.54, "PBEsol": 2.55, "RPBE": 2.28, "optB86b-vdW": 2.44}, "Ti-rich": {"r²SCAN": 1.97, "PBEsol": 2.02, "RPBE": 1.76, "optB86b-vdW": 1.9}, "Al-rich": {"r²SCAN": 2.54, "PBEsol": 2.55, "RPBE": 2.28, "optB86b-vdW": 2.44}}, "activation energy with equilibrium vacancies, eV": {"Ti-rich": {"r²SCAN": 2.88, "PBEsol": 2.87, "RPBE": 2.55, "optB86b-vdW": 2.68}, "Al-rich": {"r²SCAN": 3.46, "PBEsol": 3.41, "RPBE": 3.07, "optB86b-vdW": 3.21}}, "binding energy of the lowest pair, eV": {"r²SCAN": 0.32, "PBEsol": 0.32, "RPBE": 0.26, "optB86b-vdW": 0.34}, "activation energy at a fixed concentration of vacancies, eV": {"r²SCAN": 0.91, "PBEsol": 0.86, "RPBE": 0.79, "optB86b-vdW": 0.78}, "the path's highest hop that moves the guest": {"in which": "the guest moves 2.63 Å", "its top over the lowest pair, eV": {"r²SCAN": 1.24, "PBEsol": 1.18, "RPBE": 1.05, "optB86b-vdW": 1.12}}, "directions": "That barrier is for travel within the (0 0 1) plane or any equivalent. A vacancy that goes further than 5.2 Å from the guest wasn't tried, and might open more directions at that barrier.", "migration barrier in all three dimensions (an upper bound), eV": {"r²SCAN": 1.92, "PBEsol": 1.82, "RPBE": 1.62, "optB86b-vdW": 1.72}, "agreement": "r²SCAN, PBEsol, RPBE and optB86b-vdW put the migration barrier from 1.05 to 1.24 eV, a spread of 15% of r²SCAN's value."}, "rates": {"about": "Each is log₁₀ of a rate in s⁻¹, as ν exp(−E/kT) with that functional's energy. ν is 2.3 THz, the frequency in a sine-shaped well of the limiting hop's r²SCAN height, length and mass. That leaves out the entropy and the number of equivalent hops, which can add two or more decades, and an error of 0.1 eV is 0.75 decades at 400 °C.", "one pair's passages over the highest saddle": {"100 °C": {"r²SCAN": -4.4, "PBEsol": -3.6, "RPBE": -1.8, "optB86b-vdW": -2.7}, "400 °C": {"r²SCAN": 3.1, "PBEsol": 3.5, "RPBE": 4.5, "optB86b-vdW": 4.0}, "800 °C": {"r²SCAN": 6.5, "PBEsol": 6.8, "RPBE": 7.4, "optB86b-vdW": 7.1}}}, "the lowest form, in r²SCAN": {"form": "The guest is on a site of Al, 0.04 Å from its centre. Empty or shared site: Ti (2.8 Å from the guest). An atom of Ti (2.8 Å from the guest) stands on a site of Al.", "guest's nearest atoms' distances, Å": {"Al": [2.7, 2.71, 2.71, 2.71, 2.72, 2.81, 2.86], "Ti": [2.84, 2.91, 2.94, 2.96]}, "guest's Bader charge, e": -1.64, "guest's Bader volume, Å³": 24.4, "guest's moment, μB": 0.01, "relaxation volume, Å³": -0.1, "atoms around the guest (x y z from it, Å)": "Al 1.93 1.89 0.04; Al -1.88 1.95 -0.05; Al 1.93 -1.90 -0.01; Al -1.87 -1.96 -0.07; Al -0.09 -1.75 2.08; Al -1.85 -0.01 -2.11; Ti -0.08 1.80 2.20; Al 1.93 -0.01 -2.12; Ti 0.04 1.95 -2.16; Ti 0.03 -1.96 -2.19; Ti 2.03 -0.02 2.16"}, "the highest saddle, in r²SCAN": {"on a hop in which": "the guest moves 2.63 Å", "guest's nearest atoms' distances, Å": {"Al": [2.62, 2.62, 2.95, 2.95, 2.95, 2.95], "Ti": [2.7, 2.7]}, "guest's Bader charge, e": -1.02, "guest's Bader volume, Å³": 23.9, "guest's moment, μB": 0.0, "relaxation volume, Å³": 0.9, "atoms around the guest (x y z from it, Å)": "Al 0.94 -0.94 -2.25; Al -0.94 0.94 2.26; Ti -1.02 1.02 -2.28; Ti 1.02 -1.02 2.28; Al -2.80 0.92 -0.02; Al -0.92 2.81 -0.02; Al 2.81 -0.92 0.02; Al 0.92 -2.81 0.02"}, "path": {"about": "Energies here are r²SCAN's with the quicker settings, over form A, which is the lowest with the final ones. These hops can be repeated without end, and each round advances the guest by 1.91 Å along [1 0 0] on average.", "forms": {"A": {"energy, eV": 0.0, "form": "The guest is on a site of Al, 0.04 Å from its centre. Empty or shared site: Ti (2.8 Å from the guest). An atom of Ti (2.8 Å from the guest) stands on a site of Al."}, "B": {"energy, eV": 0.43, "form": "The guest is on a site of Al, 0.04 Å from its centre. Empty site: Al (2.7 Å from the guest)."}, "C": {"energy, eV": 0.6, "form": "The guest is on a site of Al, 0.04 Å from its centre. Empty site: Al (3.8 Å from the guest)."}}, "hops": [{"from": "B", "to": "C", "in which": "an atom of Al moves 2.7 Å", "top, eV": 1.21}, {"from": "C", "to": "B", "in which": "an atom of Al moves 2.7 Å", "top, eV": 1.21}, {"from": "B", "to": "B", "in which": "the guest moves 2.63 Å", "top, eV": 1.23}]}, "notes_on_the_results": {"doubts": ["The host's atoms are arranged otherwise in the lowest pair than round the lone vacancy. The other methods take r²SCAN's choice for each, which may itself make their binding energies differ."]}, "run_times": ["r²SCAN relaxation of the perfect supercell, in our DFT code (108 atoms): 36 s on 16 vCPUs (AMD EPYC).", "r²SCAN single points at the full cutoff, on the fine mesh with a search for lower electronic states, and on the coarse mesh, in our DFT code, 8 runs (107 to 108 atoms): 538 to 1,060 s each on 16 vCPUs (AMD EPYC, Intel Xeon).", "single points in PBEsol, RPBE, optB86b-vdW, in our DFT code, 4 runs (107 to 108 atoms): 66 to 1,390 s each on 8 vCPUs (AMD EPYC, Intel Xeon).", "relaxations of a reference crystal or molecule in each functional, in our DFT code, 8 runs (2 to 4 atoms): 5 to 48 s each on 8 vCPUs (AMD EPYC).", "a search for forms and paths with the learned potential PET-MAD-S 1.6, which only proposes structures (107 atoms): 612 s on 8 vCPUs (AMD EPYC).", "a stretch of the search for the lowest path, which is many r²SCAN relaxations and elastic bands, in our DFT code (107 atoms): 1,202 s on 16 vCPUs (AMD EPYC).", "a search for single sites' forms with the learned potential PET-MAD-S 1.6, which only proposes structures, 2 runs (107 to 108 atoms): 324 to 367 s each on 4 vCPUs (AMD EPYC, Intel Xeon).", "r²SCAN relaxations of one site, in our DFT code, 2 runs (107 to 108 atoms): 117 to 139 s each on 8 vCPUs (AMD EPYC)."]}